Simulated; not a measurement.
{"formula": "Fe4RhIr", "space_group": "C2/m", "property": "plasma frequency and Fermi velocity", "method": {"name": "r²SCAN", "program": "The DFT code and BoltzTraP2 26.3.1", "known_error": "In our tests on 28 metals, its plasma frequencies missed the measured ones by 13% in the median and were mostly too high, most of all in the magnets Fe and FeSn, at 1.7 and 2.6 times the measured."}, "notes": ["BoltzTraP2 interpolated the bands from 774 irreducible k-points. The sums over the Fermi surface are at 300 K, without spin–orbit coupling. The plasma frequency is Drude's, unscreened. All electrons are taken to have one mean free path λ, which isn't calculated. Correlations that make electrons heavier are left out.", "These are the figures of the magnetic order that is given, and can change much with that order.", "The remaining notes are on the crystal's structure and ground state.", "r²SCAN puts the magnetic metals Cr, Fe and Co too low in energy beside many of their compounds, so one that has been made can seem unstable, most of all where that element is among its competing phases.", "The magnetic orders were compared without spin–orbit coupling, which is strong on Rh and Ir, and can change which is lowest.", "r²SCAN can give a metal moments that are too large, or that the real one lacks, and can choose the wrong order."], "structure": {"cell": {"a": 9.503, "b": 2.926, "c": 5.861, "beta": 107.96}, "sites": [["Fe", "4i", 0.3295, 0, 0.1639], ["Fe", "4i", 0.3291, 0, 0.6653], ["Rh", "2a", 0, 0, 0], ["Ir", "2c", 0, 0, 0.5]], "relaxed_in": "r²SCAN", "starting_structure": "a calculated one from the Alexandria database"}, "values": {"plasma_frequency_eV": 5.58, "rms_fermi_velocity_1e5_m_per_s": 5.47, "resistivity_times_mean_free_path_1e-16_ohm_m2": 10.7, "lowest_plasma_frequency_eV": 5.25, "highest_plasma_frequency_eV": 5.84, "resistivity_times_mean_free_path_along_best_axis_1e-16_ohm_m2": 9.51, "resistivity_times_mean_free_path_along_worst_axis_1e-16_ohm_m2": 12.9, "spin_polarisation_of_current_percent": 47}, "ground_state": {"method": "r²SCAN", "program": "dft", "energy_above_hull_meV_per_atom": 7, "magnetic_order": "ferromagnetic"}, "notes_on_the_results": {"notes": ["The plasma frequency is 5.84 eV along b, 5.62 at 23° from the normal to the ab plane and 5.25 at 4° from [10−1], with a root mean square of 5.58.", "The resistivity times λ is 9.51 × 10⁻¹⁶ Ω m² along b, 10.3 at 4° from the normal to the ab plane and 12.9 at 4° from a, with a harmonic mean of 10.7.", "The mean plasma frequency is 4.78 eV for the majority spin and 2.87 eV for the minority spin, which add in squares. In these sums the two spins have 0.13 and 0.39 states per eV and atom, with root-mean-square velocities of 9.46 and 3.24 × 10⁵ m/s. With one relaxation time, the current's spin polarisation is 47%, in favour of the majority spin."]}, "run_times": {"this_property": ["r²SCAN single point with band energies, 4 runs (6 atoms, 1,152 k-points, spin-polarised): from 16 s (bands at 262 k-points) to 26 s (bands at 320 k-points) on 16 vCPUs (AMD EPYC), summing to 81 s.", "BoltzTraP2, band interpolation and Boltzmann transport, 2 runs (6 atoms, 11 bands): 20 s (262 irreducible k-points) and 22 s (774 irreducible k-points) on 4 vCPUs (Intel Xeon).", "Together these used 24 vCPU-minutes."]}}